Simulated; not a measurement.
{"formula": "PrFe4P12", "space_group": "Im-3", "property": "relaxed structure and ground state", "method": {"name": "PBE", "program": "our DFT code", "in_general": "The crystal is relaxed with density functional theory in our DFT code, a plane-wave PAW code, using PBE, a GGA functional, with spin. DFT starts from a learned potential's guess (PET-MAD or PET-OMat) where that lies near the starting structure, and from the starting structure too where the guess goes far. A few collinear magnetic orders are tried wherever a moment survives, and the relaxation keeps the starting symmetry unless such an order lowers it. All this is at 0 K, for perfectly ordered crystals, without zero-point energy, spin–orbit coupling, a Hubbard U or long-range dispersion forces.", "caveats": ["Holding 4f in the core can leave false steps in formation energy against La and Lu, which keep it in the valence. We haven't measured them in PBE. A frozen 4f shell overstates the lanthanides' contraction. In our r²SCAN tests against measured cells, insulators' volumes were typically 2% too large with Pr or Nd and 1 to 2% too small with Dy to Tm, against 0.5% too large with Y, La or Lu.", "Our PAW files hold the 4f electrons of Pr in the core, as those of a trivalent ion, so its 4f moments and levels are left out unless a method treats that shell by name."]}, "notes": ["Pr is calculated as trivalent, with its 4f electrons held in the core, so their moment and levels are left out. Its PAW file is pslibrary's, regenerated by Quantum ESPRESSO 7.5's atomic code with an added f projector that was set by agreement with VASP.", "Holding 4f in the core can leave false steps in formation energy against La and Lu, which keep it in the valence. We haven't measured them in PBE. A frozen 4f shell overstates the lanthanides' contraction. In our r²SCAN tests against measured cells, insulators' volumes were typically 2% too large with Pr or Nd and 1 to 2% too small with Dy to Tm, against 0.5% too large with Y, La or Lu."], "structure": {"cell": {"a": 7.823}, "sites": [["Pr", "2a", 0, 0, 0], ["Fe", "8c", 0.25, 0.25, 0.25], ["P", "24g", 0, 0.1519, 0.3532]], "relaxed_in": "PBE", "starting_structure": "a measured one from the Crystallography Open Database", "before_relaxation": {"space_group": "Im-3", "cell": {"a": 7.813}, "sites": [["Pr", "2a", 0, 0, 0], ["Fe", "8c", 0.25, 0.25, 0.25], ["P", "24g", 0, 0.1508, 0.3521]]}}, "values": {"volume_Å3_per_atom": 14.08, "density_g_per_cm3": 5.11, "formation_energy_eV_per_atom": -0.624, "band_gap_eV": 0.0, "magnetic_order_without_4f_moments": "none"}, "measured": ["Measured at an unlisted temperature: a = 7.813 Å (Journal of Alloys and Compounds 323, 516, 2001; COD 1526596). The relaxed volume is 0.4% larger. In the measured cell, the relaxed fractional coordinates put every atom within 0.02 Å of its measured place."], "notes_on_the_results": {"notes": ["Relaxed PrFe₄P₁₂: space group Im-3, 17 atoms in the primitive cell, 14.08 Å³ per atom, 5.11 g/cm³", "Neighbours: Pr has 12 P at 3.01 Å and 8 Fe at 3.39 Å [distorted PrP₁₂ icosahedron]. Fe has 6 P at 2.25 Å and 2 Pr at 3.39 Å [FeP₆ octahedron, angles 82 to 98°]. P has 2 Fe at 2.25 Å, 2 P at 2.30 and 2.38 Å and 1 Pr at 3.01 Å. The shortest Fe–Fe distance is 3.91 Å.", "Formation energy: −0.624 eV per atom, from double hcp Pr (space group P6_3/mmc), ferromagnetic bcc Fe (space group Im-3m) and black P (space group Cmce; measured enthalpies start from red P or else from white P, which lies higher).", "Magnetism: no moments. No lower state came from starting with parallel or opposed spins. Pr's 4f moment is left out, since its 4f electrons are held in the core.", "Band gap (PBE): none, so it is a metal. The density of states at the Fermi level, averaged over about 0.1 eV, is 0.39 per eV per atom."]}, "run_times": {"this_calculation": ["Our DFT code, PBE single point, 8 runs: from 8 s (17 atoms, 8×8×8 k-mesh) to 97 s (34 atoms, 54 k-points, spin-polarised, light settings) on 4 vCPUs, summing to 5.2 min.", "Our DFT code, PBE single point, 2 runs (spin-polarised, light settings): 27 s (17 atoms, 5×5×5 k-mesh) and 27 s (34 atoms, 54 k-points) on 16 vCPUs (Intel Xeon).", "Our DFT code, PBE relaxation (17 atoms, 6×6×6 k-mesh, 5 steps): 14 s on 16 vCPUs (AMD EPYC).", "Our DFT code, PBE single point with band energies (17 atoms, 6×6×6 k-mesh, bands at 57 k-points): 36 s on 4 vCPUs (Intel Xeon).", "Together these used 41 vCPU-minutes."]}}